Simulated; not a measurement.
{"formula": "CdP4", "space_group": "P2_1/c", "property": "an insulator's gap by GW with its levels iterated, and r²SCAN's screening held", "method": {"name": "evGW₀, starting from the crystal as relaxed in r²SCAN", "program": "VASP 6.6.1; our DFT code", "as_run": ["evGW₀, by VASP on top of our DFT code's G₀W₀, on the structure that r²SCAN relaxed in our DFT code, without spin–orbit coupling or phonons. The levels in G are iterated, while the orbitals and the screening stay r²SCAN's."], "by_quantity": ["band gap, least direct gap: evGW₀"], "in_general": "The quasiparticle levels are put back into the Green's function until they reproduce themselves, while the orbitals and the screening stay r²SCAN's. That suits s and p semiconductors, and fails where r²SCAN's bands are poor. Spin–orbit coupling and phonons are left out. On nine simple solids it missed measured gaps, with phonons' effect removed, by 0.1 eV on average and 0.4 at worst. Our DFT code calculates the first step and VASP the further cycles. Our own scripts extrapolate the first step in plane waves and k-points, add the cycles' change, and interpolate onto denser bands."}, "notes": ["evGW₀, by VASP on top of our DFT code's G₀W₀, on the structure that r²SCAN relaxed in our DFT code, without spin–orbit coupling or phonons. The levels in G are iterated, while the orbitals and the screening stay r²SCAN's."], "structure": {"cell": {"a": 5.29, "b": 5.176, "c": 7.662, "beta": 99.48}, "sites": [["Cd", "2a", 0, 0, 0], ["P", "4e", 0.2622, 0.2104, 0.7517], ["P", "4e", 0.3995, 0.602, 0.1002]], "relaxed_in": "r²SCAN", "starting_structure": "a measured one from the Crystallography Open Database"}, "values": {"band_gap_by_evGW₀_in_eV": 1.11, "least_direct_gap_by_evGW₀_in_eV": 1.27}, "notes_on_the_results": {"notes": ["Band gap by evGW₀: 1.11 eV, indirect, from Γ to a point near k = (0.11, 0, −0.18). At their nearest, the two edges' k-points lie 0.18 Å⁻¹ apart. The least direct gap is 1.27 eV, at a point near k = (0.04, 0, −0.04). Here k is in the reciprocal axes of the conventional cell.", "Between the two edge states r²SCAN gives a gap of 0.62 eV, one step of GW from it gives 1.05 and evGW₀ gives 1.11.", "One step keeps only the share Z of the correction, 0.77 at the top and 0.78 at the bottom, and iterating the levels restores part of the rest.", "Convergence: the first step is our DFT code's, extrapolated in its k-mesh and basis, with a remainder that is fitted to higher cutoffs in small cells. What the cycles add to it is VASP's, on 18 k-points with the screening cut off at 100 eV. The numerical error is about ±0.08 eV, its largest part from the first step's extrapolations."], "on_the_method": {"caveats": ["The numerical error is about ±0.08 eV, its largest part from the first step's extrapolations."], "uncertainty_of_the_calculation": {"band gap": "0.08 eV"}}}, "run_times": {"this_calculation": ["Our DFT code, G₀W₀@r²SCAN quasiparticle energies with their ground state, 3 runs (10 atoms): from 2.8 min (36 k-points, 510 bands, 100 eV screening cutoff) to 6.9 min (72 k-points, 510 bands, 100 eV screening cutoff) on 16 vCPUs, summing to 15 min.", "Our DFT code, G₀W₀@r²SCAN quasiparticle energies with their ground state, 3 runs (10 atoms, 4 k-points): from 31 s (510 bands, 100 eV screening cutoff) to 2.0 min (1,036 bands, 165 eV screening cutoff) on 4 vCPUs, summing to 3.5 min.", "Our DFT code, r²SCAN single point with band energies (10 atoms, 108 k-points, bands at 35 k-points): 12 s on 4 vCPUs (Intel Xeon)."]}}